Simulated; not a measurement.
{"formula": "Cu2Ag3Au8", "space_group": "P2/m", "property": "optical response and colour of a metal", "method": {"name": "r²SCAN", "program": "dft", "known_error": "In our tests on 21 metals, its reflectance near 633 nm missed the measured one by 4 percentage points in the median, but by 19 to 28 in copper, TiN and AuAl₂, and in an earlier test by 38 in VN."}, "notes": ["The spectrum is that of independent particles, without local fields or spin–orbit coupling. The free electrons' damping isn't calculated, but taken as 0.1 eV. The transitions between bands are smeared by 0.1 eV, and their lifetimes, which would smooth peaks and dips, are left out.", "A reflectance is a flat surface's at normal incidence, and the colour is that of its mirror reflection in daylight. They and ε are means over polarisations. The film is free-standing and has that mean ε, and the sunlight is AM1.5G. The sphere is far smaller than the wavelength, and a value for a range is a mean over photon energy.", "r²SCAN puts the filled d bands of Ag and Au too high, so any transitions from them begin too low, in a true metal by some tenths of an eV.", "The lowest plasmon is taken as the first energy at which ε₁ rises through zero with an ε₂ under 2, or under 5 if that zero is sharp."], "caution": "The crystal's structure or ground state is in some doubt; see the notes after the results.", "values": {"unscreened_plasma_energy_of_free_electrons_eV": 6.64, "least_unscreened_plasma_energy_over_polarisations_eV": 6.08, "polarisation_of_plasmon_and_onset": "in the direction in which the crystal conducts best", "lowest_plasmon_eV": null, "interband_onset_eV": null, "reflectance_percent": {"450 nm": 51, "550 nm": 66, "633 nm": 81, "650 nm": 83}, "permittivity_at_633_nm": {"ε1": -12, "ε2": 5.7}, "interband_ε2": {"0.5 eV": 129, "0.75 eV": 53, "1 eV": 24, "1.25 eV": 12, "1.5 eV": 7.1, "2 eV": 5.2, "3 eV": 6.8, "5 eV": 4.6}, "plasmonic_quality_−ε1/ε2_at_633_nm": 2.2, "colour_CIELAB": {"L*": 86, "a*": 5, "b*": 14, "C*": 15}, "sunlight_absorbed_by_an_opaque_piece_percent": 21, "daylight_through_a_10_nm_film_percent": 46, "width_of_hyperbolic_range_eV": 0.0, "absorption_of_a_small_sphere_in_water_um2_per_um3": {"400 to 700 nm": 30, "700 to 1350 nm": 1.6}, "mean_interband_ε2_from_800_to_2500_nm": 36}, "structure": {"cell": {"a": 6.442, "b": 4.13, "c": 8.484, "beta": 102.25}, "sites": [["Cu", "2m", 0.3102, 0, 0.4263], ["Ag", "1a", 0, 0, 0], ["Ag", "2n", 0.2743, 0.5, 0.926], ["Au", "2m", 0.1031, 0, 0.6747], ["Au", "2m", 0.4459, 0, 0.1549], ["Au", "2n", 0.1607, 0.5, 0.2422], ["Au", "2n", 0.3787, 0.5, 0.6175]], "relaxed_in": "r²SCAN", "starting_structure": "a calculated one from the Alexandria database"}, "ground_state": {"method": "r²SCAN", "program": "dft", "energy_above_hull_meV_per_atom": 37, "magnetic_order": "none"}, "notes_on_the_results": {"notes": ["The free electrons' plasma energy is 6.64 eV (7.2 along b, 6.6 along a and 6.1 perpendicular to the ab plane). The plasmon is given for light polarised in the direction in which the crystal conducts best. That polarisation's ε₁ first rises through zero at 5.92 eV, but with an ε₂ of 3.8 that is too damped to count as a plasmon. With such a loss a zero counts only if its width is under a fifth of its energy, and this one's width is more than that energy. That polarisation has no plasmon up to 23 eV.", "Up to 8 eV, the mean ε₂ of the transitions between bands has a local peak of 6.9 at 2.9 eV. For light polarised in the direction in which the crystal conducts best, the ε₂ of the transitions between bands is already over 1 at 0.3 eV, the lowest energy that is looked at, so no onset is given.", "At 633 nm, depending on the polarisation, the reflectance runs from 78 to 82%, a contrast of 4 points.", "The absorption of a small sphere of it in water has no strong, clear peak between 0.5 and 5 eV, but rises to 84 μm² per μm³ by 5 eV. The sphere's plasmon needs ε₁ near −3.5 and a small ε₂.", "From 5.79 eV to 6.13 eV, ε₁ is negative for one polarisation and positive for another. But to count as hyperbolic it has to be larger in size than ε₂ in both, and no such range is 0.05 eV wide. Within that stretch it comes nearest at 5.91 eV, where ε is −0.13 + 3.7i at 24° from a and 0.13 + 3.8i at 12° from c.", "The remaining notes are on the crystal's structure and ground state.", "The crystal's relaxation moved far from the starting structure."]}, "run_times": {"this_property": ["r²SCAN single point with independent-particle optics (13 atoms, 280 k-points, 140-point k-mesh for the optics, 193 bands, k·p interpolation between the k-points): 2.0 min on 16 vCPUs (Intel Xeon)."]}}